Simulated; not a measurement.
{"formula": "BaCa6O(PO4)4", "space_group": "R-3m", "property": "orbital make-up of the electronic states", "method": {"name": "r²SCAN, with Löwdin's projections of the states", "program": "our DFT code", "known_error": "In our tests on 61 crystals, our DFT code and VASP agreed within 0.05 eV on a centre and 1 point on a share nine times in ten, but another choice of orbitals often changes a share by 10 to 60% of itself, and typically moves a centre by 0.1 eV, or by 0.3 for an early metal's d and 0.7 for a metal's p."}, "notes": ["Our DFT code projects the states on free atoms' orbitals, made orthogonal by Löwdin's method, and our own script averages over energy, so counts and shares are approximate.", "A shell's centre is the mean energy of the middle 80% of its filled states, over all its element's atoms, and its marks are the means around their 10% and 90% points. Its count includes its share of the bonds, so a formally empty shell has one too.", "What a shell has below the lowest energy that is counted, as in the 2s bands of N, O and F, is left out, so its count can be short.", "Energies are from the valence-band top, and states are counted down to −12 eV, or −17 for Ba 5p. A shell may have gaps between its marks, so its centre is a mean and needn't be a level. Weight in a distant band can pull a mark far out, and the centre too.", "The shares of the highest filled and the lowest empty state are means over any states that are degenerate with them. Those within 0.3 eV can differ, since a flatter band nearby can outweigh that state.", "The empty d shells of Ba and Ca are projected on for the shares, and not for the counts.", "The d shells of Ba and Ca are wide enough to take in part of the neighbours' states, so their weight in the filled states can be too high.", "These states are calculated without spin–orbit coupling, which would split Ba 5p.", "The remaining notes are on the crystal's structure and ground state.", "A measured crystal that otherwise matches it is reported with a distortion to a lower symmetry, which the calculated one lacks.", "The gap in r²SCAN is typically 20 to 30% too narrow, by our tests."], "caution": "Some of these results are doubtful; see the notes after them.", "values": {"filled_shells": {"Ba 5p": {"electrons_per_atom": 5.9, "centre_eV": -11.01, "lower_mark_eV": -11.2, "upper_mark_eV": -10.0}, "P 3p": {"electrons_per_atom": 1.0, "centre_eV": -5.61, "lower_mark_eV": -6.2, "upper_mark_eV": -3.9}, "O 2p": {"electrons_per_atom": 5.2, "centre_eV": -3.19, "lower_mark_eV": -6.3, "upper_mark_eV": -0.9}}, "shares_within_0.3_eV_of_the_valence_band_top_percent": {"O 2p": 89, "Ca 3d": 7, "the rest": 4}, "shares_within_0.3_eV_of_the_conduction_band_bottom_percent": {"Ca 3d": 27, "Ba 5d": 6, "O 2p": 2, "the rest": 64}, "shares_of_the_highest_filled_state_percent": {"O 2p": 90, "Ca 3d": 7, "the rest": 3}, "shares_of_the_lowest_empty_state_percent": {"Ca 3d": 21, "Ba 5d": 5, "O 2p": 1, "the rest": 73}}, "structure": {"cell": {"a": 7.094, "c": 25.054}, "sites": [["Ba", "3a", 0, 0, 0], ["Ca", "18h", 0.1553, 0.8447, 0.4361], ["P", "6c", 0, 0, 0.1334], ["P", "6c", 0, 0, 0.317], ["O", "3b", 0, 0, 0.5], ["O", "6c", 0, 0, 0.1951], ["O", "6c", 0, 0, 0.3792], ["O", "18h", 0.1174, 0.8826, 0.7048], ["O", "18h", 0.1187, 0.8813, 0.1146]], "relaxed_in": "r²SCAN", "starting_structure": "a measured one from the Crystallography Open Database"}, "ground_state": {"method": "r²SCAN", "program": "our DFT code", "energy_above_hull_meV_per_atom": 0, "magnetic_order": "none"}, "notes_on_the_results": {"notes": ["The highest energy at which Ba 5p holds most of the states is −10.88 eV, and the next band begins 2.30 eV above that.", "The rest of the states lies in shells that aren't named, such as most elements' outer s, or in no orbital, as between the atoms. At the conduction-band bottom it is so large that the named shells are a poor description. Most metals' empty p shells aren't projected on, so their neighbours' counts and shares take in part of that weight.", "The remaining notes are on the crystal's structure and ground state.", "The crystal's relaxation began in space group C2/m with 28 atoms in the primitive cell, and ended within 0.03 Å of the higher symmetry of space group R-3m."]}, "run_times": {"this_property": ["Our DFT code, r²SCAN single point with density of states, 2 runs (28 atoms, 75 k-points, 700-point k-mesh for the density of states): 60 to 63 s each on 16 vCPUs (AMD EPYC).", "Of these, the runs added for the analysis of the shells (methods run: r²SCAN) used 17 vCPU-minutes.", "Of these, the runs added for the analysis of the band edges (methods run: r²SCAN) used 16 vCPU-minutes.", "A calculation may also rest on runs that weren't added for it."]}}